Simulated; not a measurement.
{"formula": "YAuSi", "space_group": "P6_3/mmc", "property": "Bader charges", "method": {"name": "r²SCAN, with Bader's analysis of the density", "program": "our DFT code", "known_error": "In our tests on over 100 crystals, our DFT code's and VASP's mean charges of an element differed by 0.01 e in the median, and by about 0.3 e at most, in perchlorates, where our DFT code's match a calculation with all the electrons."}, "notes": ["A Bader charge is not an oxidation state: in a salt it's usually smaller, and in an alloy it also counts how the atoms share the space.", "Our own script averages the atoms' charges, and gives any maximum of the density on a bond between two like atoms of a non-metal or metalloid to those atoms.", "Electrons between the atoms, as in an electride, count as an atom's unless the density has a maximum there.", "The values leave out spin–orbit coupling.", "The remaining notes are on the crystal's structure and ground state.", "A measured crystal that otherwise matches it is reported with a distortion to a lower symmetry, which the calculated one lacks."], "structure": {"cell": {"a": 4.247, "c": 7.947}, "sites": [["Y", "2a", 0, 0, 0], ["Au", "2c", "1/3", "2/3", 0.25], ["Si", "2d", "1/3", "2/3", 0.75]], "relaxed_in": "r²SCAN", "starting_structure": "a measured one from the Crystallography Open Database"}, "values": {"mean_charges_e": {"Y": 1.82, "Au": -1.63, "Si": -0.2}, "mean_basin_volumes_Å3": {"Y": 15.4, "Au": 27.1, "Si": 19.6}}, "ground_state": {"method": "r²SCAN", "program": "our DFT code", "energy_above_hull_meV_per_atom": 0, "magnetic_order": "none"}, "notes_on_the_results": {"notes": ["The remaining notes are on the crystal's structure and ground state.", "The crystal's relaxation began in space group P6_3mc with 6 atoms in the primitive cell, and ended within 0.03 Å of the higher symmetry of space group P6_3/mmc."]}, "run_times": {"this_property": ["Our DFT code, r²SCAN single point with Bader charges (6 atoms, 1,008 k-points): 17 s on 4 vCPUs (Intel Xeon)."]}}